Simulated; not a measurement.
{"what": "Decomposition of H2O2 in the gas", "formula": "H2O2", "about": "The first step by which one uncharged molecule falls into two, in the gas, which competes with atomic layer deposition. Routes of several steps, chains of radicals, reactions between molecules and those on surfaces weren't searched, and any of them can be far faster. The molecule is a precursor, a co-reactant or a possible by-product of a cycle that deposits a conductor, and may never have been made. Formulas show which atoms are joined, and no multiple bonds.", "method": {"program": "The DFT code, in Gaussian basis sets, with all electrons and scalar relativity (X2C), but for the values that are marked as in plane waves.", "search": "The learned potential OrbMol-v2 searched each species' shapes, conformers and spins. It also ranked the breaking of every bond outside a ring, and the usual eliminations, in which an atom or group moves through a ring of up to six to another that then leaves. It sought the saddles of up to six with low products. DFT followed the loss of each ligand from a metal, and what the potential found likeliest of the rest. Retro-ene steps, those that break two bonds of a ring, and most within one alkyl group weren't searched.", "structures": "The lowest few forms of each low spin, and the saddles, were relaxed in PBE0-D3(BJ), which also gave the harmonic vibrations. That used x2c-TZVPPall on C and H, and the energies' basis on other atoms.", "energies": "Single points on those structures, each with a search for lower electronic states, in x2c-TZVPPall (quadruple zeta from K on) with added diffuse functions, and with no counterpoise correction. Open shells are unrestricted, and so is a singlet where that lowers it. Each species has the spin that is lowest in ωB97M-V, which is the main method, and a saddle has the molecule's. ωB97M(2) is a double hybrid, which can fail badly for a partly filled d shell.", "CCSD(T)": "On restricted Hartree–Fock orbitals, in x2c-TZVPPall, plus MP2's change on going to x2c-QZVPPall with added diffuse functions. Hf to Hg instead have cc-pwCVTZ-PP and cc-pwCVQZ-PP, with core potentials. The valence is correlated, with any shells just under it. It isn't extrapolated to a complete basis.", "plane_waves": "Four functionals that are used on metals' surfaces are shown for comparison, and enter no rate. They are PAW single points on the same structures and spins, with 10 Å or more between periodic images, and cutoffs centred on 510 or 570 eV. RPBE has no dispersion, and optB88-vdW is close kin to rev-vdW-DF2, so their agreement shows little.", "thermal_terms": "An ideal gas of rigid rotors with unscaled harmonic vibrations, in one conformer. The entropy of modes under about 100 cm⁻¹ is damped by Grimme's formula. All the methods share these terms, and the spin–orbit shift.", "charges_and_bond_orders": "Intrinsic charges come from the DFT code's own form of intrinsic atomic orbitals, and bond orders are Wiberg–Mayer indices in similar orbitals.", "rates": "A channel with a saddle has transition-state theory's rate, with no tunnelling. One without is a rough ceiling, as no path was calculated: the equilibrium constant, times the rate at which its products would rejoin at every collision of hard spheres 5 Å across. That ceiling and kT/h cap every channel. A barrier to rejoining, a change of spin or the need to line up can make the real rate lower by powers of ten. Each is then slowed to 100 Pa of N2 by Lindemann and Hinshelwood's formula, with strong collisions and harmonic states. They're forward rates alone, and an error of 10 kJ/mol changes one 8-fold at 300 °C. The shared entropies' error can be tenfold too, and isn't in the spread."}, "check_against_measurements": "On 36 measured main-group bond enthalpies (nearly all to H, halogens or alkyls, and none of them to Ga or In), ωB97M-V is off by a mean of 10 kJ/mol (3.1%), and passes the marks that were set beforehand. Those had too few cases like this molecule's fastest channel to check it. Against 5 measured rates of silanes' and aluminium alkyls' eliminations at high pressure, the rates were off by a mean factor of 18.1 in ωB97M-V, 19.8 in PBE0-D3(BJ) and 86.0 in r²SCAN-D4. As free-energy barriers, in ωB97M-V, 8 differences between them of over 0.2 eV (0.68 on average) were 29% off, and 100% had the right sign. So ωB97M-V missed our pass mark (tenfold, with differences under 50% off and 85% right in sign). No transition metal's rate was checked, nor the slowing at low pressure.", "searched": {"starts_of_the_molecule": 24, "channels_ranked_by_the_learned_potential": 3, "saddles_sought": 1, "saddles_that_it_found": 0}, "doubts": ["The total lacks H2O2 → H2 + O2, which has no rate but may be faster.", "Some of these results are doubtful; see the notes after them."], "channels": [{"reaction": "H2O2 → 2 OH", "how": "a covalent bond breaks", "products_less_the_molecule": {"enthalpy_at_298_K_kJ_per_mol": {"ωB97M-V": 205.6, "PBE0-D3(BJ)": 197.7, "r²SCAN-D4": 192.0, "ωB97M(2)": 207.3, "CCSD(T)": 201.4}, "agreement": "They agree on its sign, and span 15 kJ/mol, or 7% of ωB97M-V's.", "the_same_in_plane_waves": {"rev-vdW-DF2": 242.7, "r²SCAN+rVV10": 195.8, "optB88-vdW": 229.0, "RPBE": 206.0}, "spin–orbit_shift_within_those_kJ_per_mol (only degenerate radicals' and atoms' first-order lowering)": -1.6, "PBE0-D3(BJ)_entropy_at_298_K_and_1_bar_J_per_mol_K": 135}, "ceiling_on_the_forward_rate_at_300_°C": {"log10_per_s_in_100_Pa_of_N2": {"ωB97M-V": -8.1, "PBE0-D3(BJ)": -7.5, "r²SCAN-D4": -7.0, "ωB97M(2)": -8.3, "CCSD(T)": -7.8}, "in_ωB97M-V": {"at_high_pressure": {"log10_per_s": -1.8, "Arrhenius_energy_kJ_per_mol": 206, "log10_of_the_prefactor_per_s": 17.0}, "log10_of_the_share_of_10_Pa_of_this_reactant_that_this_step_alone_would_split_at_equilibrium": -4.1}}}, {"reaction": "H2O2 → H2 + O2", "how": "an elimination", "products_less_the_molecule": {"enthalpy_at_298_K_kJ_per_mol": {"ωB97M-V": 130.4, "PBE0-D3(BJ)": 117.3, "r²SCAN-D4": 100.2, "ωB97M(2)": 124.5, "CCSD(T)": 132.6}, "agreement": "They agree on its sign, and span 32 kJ/mol, or 25% of ωB97M-V's.", "the_same_in_plane_waves": {"rev-vdW-DF2": 107.8, "r²SCAN+rVV10": 100.8, "optB88-vdW": 104.3, "RPBE": 90.4}, "PBE0-D3(BJ)_entropy_at_298_K_and_1_bar_J_per_mol_K": 103}, "spin": "Reaching the products' lowest spins needs a change of spin, whose crossing wasn't calculated.", "saddle": "In 48 tries the learned potential found no saddle that joins these, which doesn't show that there is none. It has no rate."}], "these_channels_together": {"conditions": "10 Pa of the vapour in 100 Pa of N2. In ωB97M-V at 300 °C the fastest is H2O2 → 2 OH, which has only a ceiling. It's for single molecules, with no oligomer counted.", "fastest_of_them_at_300_°C": "the same in every method", "log10_of_the_ceiling_on_the_forward_rate_per_s": {"100 °C": {"ωB97M-V": -17.8, "PBE0-D3(BJ)": -16.7, "r²SCAN-D4": -16.0, "ωB97M(2)": -18.0, "CCSD(T)": -17.2}, "200 °C": {"ωB97M-V": -11.9, "PBE0-D3(BJ)": -11.1, "r²SCAN-D4": -10.5, "ωB97M(2)": -12.1, "CCSD(T)": -11.5}, "300 °C": {"ωB97M-V": -8.1, "PBE0-D3(BJ)": -7.5, "r²SCAN-D4": -7.0, "ωB97M(2)": -8.3, "CCSD(T)": -7.8}, "400 °C": {"ωB97M-V": -5.5, "PBE0-D3(BJ)": -4.9, "r²SCAN-D4": -4.5, "ωB97M(2)": -5.6, "CCSD(T)": -5.2}}, "spread_across_methods_in_powers_of_ten": {"100 °C": 2.0, "200 °C": 1.6, "300 °C": 1.3, "400 °C": 1.1}, "°C_at_which_the_ceiling_on_the_forward_rate_reaches_0.01_per_s": {"ωB97M-V": 605, "PBE0-D3(BJ)": 575, "r²SCAN-D4": 550, "ωB97M(2)": 610, "CCSD(T)": 585}, "°C_at_which_H2O2 → 2 OH_alone_would_split_1%_of_10_Pa_of_its_reactant_at_equilibrium": {"ωB97M-V": 460, "PBE0-D3(BJ)": 435, "r²SCAN-D4": 415, "ωB97M(2)": 465, "CCSD(T)": 445}}, "species": [{"species": "H2O2", "spin_in_ωB97M-V": "singlet", "in_PBE0-D3(BJ)": {"bond_lengths_Å": {"O–H": [0.96], "O–O": [1.43]}, "dipole_moment_D": 1.78, "highest_filled_level_eV": -8.29, "orbital_gap_eV": 7.99, "zero_point_energy_kJ_per_mol": 71.0, "entropy_at_298_K_J_per_mol_K": 232, "atoms_Å": "O 0.000 0.000 0.000; H 0.770 -0.431 0.385; O 0.367 0.049 -1.376; H 0.497 0.995 -1.503"}}, {"species": "OH", "spin_in_ωB97M-V": "doublet", "in_PBE0-D3(BJ)": {"bond_lengths_Å": {"O–H": [0.97]}, "atoms_Å": "O 0.000 0.000 0.000; H 0.779 0.576 -0.068"}}, {"species": "H2", "spin_in_ωB97M-V": "singlet", "in_PBE0-D3(BJ)": {"bond_lengths_Å": {"H–H": [0.74]}, "atoms_Å": "H 0.000 0.000 0.000; H -0.017 0.678 -0.309"}}, {"species": "O2", "spin_in_ωB97M-V": "triplet", "in_PBE0-D3(BJ)": {"bond_lengths_Å": {"O–O": [1.19]}, "atoms_Å": "O 0.000 0.000 0.000; O -1.180 0.009 -0.171"}}], "relaxed_again_in_plane_waves": {"method": "From the same search, relaxed in rev-vdW-DF2 with the spin held, and with vibrations by finite differences. Its entropy is harmonic, at 1 bar, with softer modes raised to 50 cm⁻¹.", "species": [{"species": "H2O2", "in_rev-vdW-DF2": {"spin": "singlet", "entropy_at_298_K_J_per_mol_K": 228, "wavenumbers_cm⁻¹_(imaginary_as_negative)": "372 894 1279 1383 3621 3623"}}]}, "notes_on_the_results": {"doubts": ["The DFT code warned of O2 in CCSD(T) (reference not lowest), so that method's value is less sure."]}, "run_times": ["search over shapes, conformers and spins, with the learned potential OrbMol-v2, 4 runs (2 to 4 atoms): 10 to 13 s each on 4 vCPUs (AMD EPYC, Intel Xeon).", "rev-vdW-DF2 relaxations and vibrations in plane waves, in the DFT code (4 atoms): 123 s on 8 vCPUs (AMD EPYC).", "single points in four functionals in plane waves, in the DFT code, 5 runs (2 to 4 atoms): 36 to 53 s each on 8 vCPUs (AMD EPYC).", "PBE0-D3(BJ) relaxations and vibrations, in the DFT code, 4 runs (2 to 4 atoms): 4 to 23 s each on 4 vCPUs (AMD EPYC).", "single points in four functionals, with PBE0's charges and bond orders, in the DFT code, 4 runs (2 to 4 atoms): 5 to 12 s each on 4 vCPUs (AMD EPYC).", "survey of the ways to fall apart, with the learned potential OrbMol-v2 (4 atoms): 12 s on 4 vCPUs (AMD EPYC).", "CCSD(T) in a triple-zeta basis, and MP2 in a quadruple-zeta one, in the DFT code, 5 runs (2 to 4 atoms): 3 to 12 s each on 4 vCPUs (AMD EPYC, Intel Xeon).", "search for a saddle point, with the learned potential OrbMol-v2 (4 atoms): 37 s on 4 vCPUs (AMD EPYC)."]}